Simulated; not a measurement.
{"formula": "AgScP2O7", "space_group": "C2", "property": "relaxed structure and formation energy", "method": {"name": "r²SCAN", "program": "dft", "known_error": "On oxides and halides in our tests, it missed measured formation enthalpies by 0.07 eV per atom and volumes by 1% on average. Its competing phases and elements may have used any of our builds. Put on one zero, their energies agreed within 0.13 meV per atom in nine of ten, but about one magnetic run in fifty ended in another state."}, "notes": ["A learned potential took the relaxation's first steps, and DFT finished it. No distortion of lower symmetry was looked for, except any that an order of spins or orbitals brings, so the crystal may be unstable against one.", "The hull is built from a list of measured and predicted phases of these elements, in the same method. Most of those were relaxed by a learned potential and then loosely by DFT, which in a few left the potential's cell as it was.", "In our tests the cohesive energies of 22 transition metals missed by 0.4 eV per atom on average, and a compound carries its elements' errors in proportion.", "A label such as O1 counts that element's sites, in the structure's order.", "r²SCAN puts Cu's and Ag's filled d levels too high, so such a compound's gap is typically 0.8 to 1.5 eV too narrow, and can close."], "caution": "Some of these results are doubtful; see the notes after them.", "values": {"formation_energy_eV_per_atom": -2.509, "energy_above_hull_meV_per_atom": 15, "cohesive_energy_eV_per_atom": 5.56, "band_gap_eV": 3.59, "gap_is_direct": false, "least_direct_gap_eV": 3.75, "density_g_per_cm3": 4.08, "volume_Å3_per_atom": 12.09, "magnetic_order": "none", "dimensions_of_bonding": 3, "is_polar": true, "nearest_neighbours_Å": {"P–O": 1.51, "Sc–O": 2.09, "Ag–O": 2.33}, "neighbours": {"Ag": "8 O (2 at 2.33, 2 at 2.37 and 4 at 2.95 Å) [2 more O at 3.52 Å]", "Sc": "6 O (4 at 2.09 and 2 at 2.15 Å) [ScO₆ octahedron, angles 82 to 100°]", "P": "4 O at 1.51 to 1.62 Å", "O1": "2 P at 1.62 Å (135° apart) and 2 Ag at 2.95 Å", "O2 and O4": "1 P at 1.52 to 1.53 Å, 1 Sc at 2.09 to 2.15 Å and 1 Ag at 2.33 to 2.37 Å", "O3": "1 P at 1.51 Å, 1 Sc at 2.09 Å (P–O–Sc 161°) and 1 Ag at 2.95 Å"}, "shortest_distances_of_other_pairs_Å": {"Ag–P": 3.25, "Ag–Sc": 3.26}, "lowest_mixture_of_other_formulas": [{"formula": "ScP3O9", "space_group": "I-43d", "share_of_atoms": 0.394, "formation_energy_eV_per_atom": -2.686, "structure_is_from": "the Materials Project"}, {"formula": "ScPO4", "space_group": "I4_1/amd", "share_of_atoms": 0.364, "formation_energy_eV_per_atom": -3.164, "structure_is_from": "the Materials Project"}, {"formula": "Ag3PO4", "space_group": "C2/c", "share_of_atoms": 0.242, "formation_energy_eV_per_atom": -1.234, "structure_is_by_analogy": true}], "energy_above_that_mixture_meV_per_atom": -1}, "structure": {"cell": {"a": 6.813, "b": 8.518, "c": 4.669, "beta": 100.95}, "sites": [["Ag", "2a", 0, 0, 0], ["Sc", "2a", 0, 0.6177, 0], ["P", "4c", 0.2007, 0.2852, 0.417], ["O", "2b", 0, 0.212, 0.5], ["O", "4c", 0.1481, 0.7913, 0.2994], ["O", "4c", 0.1498, 0.443, 0.2728], ["O", "4c", 0.2385, 0.6635, 0.7899]], "relaxed_in": "r²SCAN", "before_relaxation": {"source": "a calculated one from the Open Quantum Materials Database", "space_group": "C2", "cell": {"a": 6.801, "b": 8.505, "c": 4.662, "beta": 100.8}, "sites": [["Ag", "2a", 0, 0, 0], ["Sc", "2a", 0, 0.6153, 0], ["P", "4c", 0.2027, 0.284, 0.4177], ["O", "2b", 0, 0.2115, 0.5], ["O", "4c", 0.1466, 0.7907, 0.2958], ["O", "4c", 0.1541, 0.4421, 0.2696], ["O", "4c", 0.2365, 0.659, 0.7859]]}}, "notes_on_the_results": {"notes": ["Through its 8 O, Ag shares edges with 3 Sc and 2 P, and corners with 2 Ag and 6 P. Through its 6 O, Sc shares edges with 3 Ag, and corners with 6 P. Through its 4 O, P shares an edge with 1 Ag, and corners with 3 Ag, 3 Sc and 1 P (P–O–P 135°).", "The formation energy is relative to fcc Ag, hcp Sc (ferromagnetic in r²SCAN, unlike the real metal; the moments lower that metal by about 40 meV per Sc atom), black P (measured enthalpies usually start from red P or else from white P, which lies higher) and O₂ molecules.", "The crystal lies 15 meV per atom above another structure of this formula, one built by analogy with a form of AgInP₂O₇, in space group P2_1/c. That structure has a formation energy of −2.524 eV per atom and 12.8 Å³ per atom, and is listed with 44 atoms in its primitive cell. On its own mesh of k-points, that structure's gap is 3.9 eV in r²SCAN.", "The Ag₃PO₄ in the mixture lies 12 meV per atom below a measured form, which is in space group P-43n (COD 1007043).", "No moments survive from a start with parallel spins.", "The band gap is indirect, from the zone-boundary point k = (0, 1, 0) to Γ. The least direct gap lies at a point near k = (0.7, 0, 0.1). Here k is in the reciprocal axes of the conventional cell."]}, "run_times": {"relaxation_and_ground_state": ["The learned potential PET-MAD, first guess at the structure, which DFT may not use (11 atoms): 16 s on 4 vCPUs (AMD EPYC).", "r²SCAN single point, 2 runs (11 atoms): 12 s (75 k-points, spin-polarised) and 20 s (324 k-points) on 4 vCPUs (AMD EPYC).", "r²SCAN relaxation (11 atoms, 75 k-points, 6 steps): 14 s on 4 vCPUs (AMD EPYC).", "r²SCAN single point with band energies, 3 runs (11 atoms, 75 k-points): from 9 s (bands at 10 k-points) to 20 s (bands at 131 k-points) on 4 vCPUs (AMD EPYC), summing to 39 s.", "Together these used 6.7 vCPU-minutes."]}}